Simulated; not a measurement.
{"formula": "BaCaCoN2", "space_group": "C2/m", "property": "surface energy and band edges", "of": {"face": "(0 0 1)", "termination": "Ba, with N at 0.93 Å beneath it as cut"}, "method": {"name": "r²SCAN on a slab, with HSE06 for the band edges that are marked so", "program": "dft", "known_error": "Magnets with a gap are untested, and on ten faces of other crystals ionisation energies were on average 0.8 eV too low in r²SCAN and 0.4 eV off in HSE06, and up to 1.7 and 1.1 too low."}, "notes": ["Those differ slightly, which adds to the error of any difference between the runs, and can by itself fail a check.", "The slab was started in the crystal's magnetic order, and no other was tried at the face.", "The band edges given are the crystal's own.", "The surface stress is rough: in our test on one face of a metal, it went from 0.8 to 1.9 N/m with the mesh and the thickness.", "The moments are sizes, for each element's outermost atoms, however deep those lie. Each is within a sphere whose radius is about 0.4 of its atom's shortest bond, so a change in that bond at the face changes the value by that alone.", "The cut breaks 6.6 Ba–N (2.84 Å) bonds per nm², for the two new faces together.", "The slab's atoms weren't shaken in DFT, so any distortion that orders the orbitals at the face may have been missed. In our tests with a U on six faces whose ions have a choice of orbitals, shaking lowered two surface energies, by 12 and 23%.", "The slab is bare and stoichiometric. A learned potential (PET-OMat) chose its cut and starting positions, from which r²SCAN relaxed it, with its middle held. A reconstruction may have been missed.", "The remaining notes are on the crystal's structure and ground state.", "r²SCAN can choose the wrong magnetic order, or give one to a crystal that really has none."], "caution": "Some of these results are doubtful; see the notes after them.", "structure": {"cell": {"a": 12.261, "b": 4.959, "c": 8.224, "beta": 130.26}, "sites": [["Ba", "4i", 0.0839, 0, 0.3607], ["Ca", "4i", 0.3094, 0, 0.1632], ["Co", "4i", 0.3733, 0, 0.8794], ["N", "4i", 0.1929, 0, 0.7877], ["N", "4i", 0.4878, 0, 0.8111]], "relaxed_in": "r²SCAN", "starting_structure": "a calculated one, made by putting other elements into a structure from the Materials Project or the Crystallography Open Database and relaxing it with the learned potential PET-OMat", "slab": {"atoms": 30, "thickness_A": 18.8, "surface_cell": {"a": 4.96, "b": 6.61, "gamma": 112.0}}}, "values": {"surface_energy_J_per_m2": 0.47, "ionisation_energy_eV": 1.73, "electron_affinity_eV": 1.34, "ionisation_energy_hse06_eV": 1.46, "electron_affinity_hse06_eV": -0.15, "work_function_eV": 1.72, "gap_at_face_eV": 0.0, "tensile_surface_stress_averaged_over_directions_N_per_m": 1.1, "outer_atoms_move_out_from_slab_middle_A": {"Ba": -0.03}, "moment_within_spheres_of_topmost_atoms_μB": {"Co": 1.7}, "their_moment_within_spheres_in_the_crystal_μB": {"Co": 1.62}}, "ground_state": {"method": "r²SCAN", "program": "dft", "energy_above_hull_meV_per_atom": 55, "magnetic_order": "antiferromagnetic"}, "notes_on_the_results": {"notes": ["The ionisation energy lies outside the usual range, so it may be wrong.", "The slab has next to no gap. That may be because its faces have states of their own, but also because its d or f electrons have filled other orbitals than in the crystal, so all its values are doubtful.", "HSE06 was run on a mesh that is coarse for a slab with no gap, so its band edges are less sure.", "HSE06 changes the step in potential across the face by 1.2 eV, far more than usual, so its band edges are less sure.", "The remaining notes are on the crystal's structure and ground state.", "Without a U, the gap in r²SCAN of a compound with moments on an open d shell can be several times too narrow."]}, "run_times": {"this_property": ["The learned potential PET-OMat, first guess at the structure, which DFT may not use (10 atoms): 8 s on 4 vCPUs (Intel Xeon).", "The learned potential PET-OMat, screening and relaxations of candidate slabs, 3 runs (at most 96 atoms): from 23 s (1 face) to 5.6 min (13 faces) on 16 vCPUs, summing to 7.1 min.", "r²SCAN relaxation in a fixed cell, with its SCF unconverged (20 atoms, 25 k-points, spin-polarised, cell with vacuum): 8.3 min on 4 vCPUs (AMD EPYC).", "r²SCAN relaxation in a fixed cell (20 atoms, 25 k-points, spin-polarised, cell with vacuum, 7 steps): 14 min on 16 vCPUs (Intel Xeon).", "r²SCAN relaxation in a fixed cell, 5 runs (spin-polarised, cell with vacuum): from 51 s (20 atoms, 64 k-points, 4 steps) to 5.2 min (50 atoms, 15 k-points, 6 steps) on 16 vCPUs, summing to 13 min.", "r²SCAN single point (20 atoms, 121 k-points, spin-polarised, cell with vacuum): 19 s on one H100 GPU.", "r²SCAN single point, 2 runs (spin-polarised, cell with vacuum): 36 s (20 atoms, 25 k-points) and 11 min (30 atoms, 121 k-points) on 16 vCPUs.", "r²SCAN single point, 2 runs (spin-polarised): 6 s (10 atoms, 11×11×11 k-mesh) and 8 s (50 atoms, 12 k-points, cell with vacuum) on one H100 GPU.", "r²SCAN single point (10 atoms, 168 k-points, spin-polarised): 2.6 min on 4 vCPUs (AMD EPYC 7R43).", "r²SCAN single point (10 atoms, 192 k-points, spin-polarised): 19 s on 16 vCPUs (Intel Xeon).", "r²SCAN single point with band energies (30 atoms, 121 k-points, bands at 26 k-points, spin-polarised, cell with vacuum): 15 min on 16 vCPUs (Intel Xeon).", "HSE06 single point with band energies (10 atoms, 45 k-points, bands at 4 k-points, spin-polarised): 76 s on 16 vCPUs (Intel Xeon).", "r²SCAN single point with band energies, 2 runs (10 atoms, bands at 1 k-point, spin-polarised): 27 s (45 k-points) and 50 s (108 k-points) on 4 vCPUs (Intel Xeon).", "r²SCAN single point with band energies, 2 runs (spin-polarised, cell with vacuum): 6.6 min (50 atoms, 24 k-points, bands at 22 k-points) and 8.4 min (80 atoms, 12 k-points, bands at 17 k-points) on 16 vCPUs (Intel Xeon).", "HSE06 single point, 3 runs (spin-polarised, cell with vacuum): from 1.9 min (20 atoms, 25 k-points) to 6.9 min (30 atoms, 8 k-points) on 16 vCPUs, summing to 15 min.", "r²SCAN relaxation in a fixed cell (50 atoms, 9 k-points, spin-polarised, cell with vacuum, 6 steps): 2.0 min on 16 vCPUs (AMD EPYC).", "r²SCAN single point, 5 runs (spin-polarised, cell with vacuum): from 31 s (30 atoms, 24 k-points) to 98 s (80 atoms, 12 k-points) on 16 vCPUs, summing to 4.6 min.", "Together these used 28 vCPU-hours and 33 s of an H100.", "These runs were for 3 cuts of its faces together."]}}